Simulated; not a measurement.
{"formula": "TlNi3O6", "space_group": "C2/m", "property": "band gap", "method": {"name": "HSE06, without phonons or spin–orbit coupling, but for the values that name the coupling", "program": "dft", "known_error": "In our tests on 44 magnetic insulators of 3d metals, HSE06 missed the measured gap, mostly an edge of absorption, by 0.7 eV on average, and was usually too wide."}, "notes": ["The least direct gap is taken within one spin.", "HSE06's band edges were sought on its k-mesh, at points where the ground state's bands lie at or near their edges, and where its own levels pointed to a narrower gap. So a place that symmetry doesn't fix is usually taken from those bands, and is only rough.", "HSE06 can hold up moments and open a false gap in a compound that is really a metal, as many with one d electron or a mixed valence are.", "That is with the moments along c, and is only an estimate, since a magnet's band edges may be other states in the two methods.", "Coordinates of k are in the reciprocal axes of the conventional cell.", "The remaining notes are on the crystal's structure and ground state.", "r²SCAN+U can choose the wrong magnetic order, or give one to a crystal that really has none."], "caution": "The crystal's structure or ground state is in some doubt; see the notes after the results.", "structure": {"cell": {"a": 4.965, "b": 8.728, "c": 5.62, "beta": 104.97}, "sites": [["Tl", "2a", 0, 0, 0], ["Ni", "2d", 0, 0.5, 0.5], ["Ni", "4h", 0, 0.1641, 0.5], ["O", "4i", 0.2072, 0, 0.708], ["O", "8j", 0.2298, 0.3429, 0.676]], "relaxed_in": "r²SCAN+U (U = 2.4 eV on Ni)", "starting_structure": "a calculated one, made by putting other elements into a structure from the Materials Project or the Crystallography Open Database and relaxing it with the learned potential PET-OMat"}, "values": {"band_gap_eV": 1.72, "gap_type": "indirect", "valence_top_at": "Γ", "conduction_bottom_at": "near k = (0.4, 0, −0.23)", "least_direct_gap_eV": 1.9, "least_direct_gap_at": "near k = (0.4, 0, −0.4)", "band_gap_with_spin_orbit_eV": 1.72, "sizes_of_the_largest_moments_within_atomic_spheres_μB": {"Ni": 0.9, "O": 0.17}}, "ground_state": {"method": "r²SCAN+U", "program": "dft", "energy_above_hull_meV_per_atom": 79, "band_gap_eV": 0.39, "band_gap_with_spin_orbit_eV": 0.38, "magnetic_order": "ferromagnetic", "kind_of_order_is_decided_in_this_method": false}, "notes_on_the_results": {"notes": ["Both edges belong to the majority spin.", "Spin–orbit coupling doesn't change the gap in r²SCAN+U on this structure, and so is taken not to change HSE06's.", "The coupling changes the ground state's gap by at most a third, and on average narrows its direct gaps by under a third of the least one, so the bands are taken not to be inverted by it.", "The remaining notes are on the crystal's structure and ground state.", "The magnetic order is undecided, since the lowest states are too close to rank with confidence.", "The gap depends on the order: in r²SCAN+U and on the same k-points, another state, with opposed spins and no net moment, has a gap that is 0.20 eV wider."]}, "run_times": {"this_property": ["HSE06 single point with band energies (10 atoms, 80 k-points, bands at 7 k-points, spin-polarised): 52 s on 16 vCPUs (Intel Xeon)."]}}